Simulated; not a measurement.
{"layers_of": "CH", "formula": "CH", "series": "Only the coverage changes.", "face": "Ti₅Si₃(0001)", "about": "Part of a network of reactions for the thermal atomic layer deposition of Ti5Si3 on itself. The slab was cut from the crystal at rev-vdW-DF2's lattice (a = 7.444, c = 5.105 Å), and is 7.7 Å thick, with its lowest 53% of atoms held and Si and Ti outermost. In rev-vdW-DF2 it had the lowest surface energy of 13 endings of 3 low-index faces that aren't polar, each in its smallest cell, at chemical potentials midway between those of the film's equilibria with its two neighbouring solids. It's a magnet in rev-vdW-DF2, with up to 0.3 μB on an atom, and the learned potentials that proposed its structures take no spin. In rev-vdW-DF2's tests of this slab with Cl, CO and an adatom, a finer k-mesh than the energies' moved an energy of adsorption by up to 0.005 eV (0.2%), and more held layers by 0.08 eV (3.8%), where the percentages are of those energies' mean size. The moments lie in the slab's held underside, and the calculated crystal has none. They vary by a few μB a cell with the method and the k-mesh, at little cost in energy. r²SCAN+rVV10 would make the clean slab a stronger magnet, and 10 meV an atom lower than without spin, but that state isn't used.", "method": "Plane-wave PAW DFT in our DFT code. rev-vdW-DF2 made the structures and vibrations, from starts that learned potentials proposed, and r²SCAN+rVV10, optB88-vdW and RPBE are single points on those structures. optB88-vdW is close kin to rev-vdW-DF2, so their agreement shows little. RPBE has no dispersion, so it binds large fragments too weakly, to the slab and to each other. A star marks what is adsorbed. Energies are electronic, with no zero-point energy unless they say so. PET-MAD ran with D3 dispersion. The slab is Ti54Si36, with its lowest 48 atoms held, in a cell of 1.44 nm² by 22.5 Å, with a dipole correction. Its k-mesh is 2×2 shifted for structures and 3×3 shifted for energies, which are extrapolated from a Gaussian smearing of 0.2 eV. Each energy had a search for lower electronic states. rev-vdW-DF2's also tested for a magnet, and the other methods have spin only where it found one. Each layer is the lowest that was found with every copy whole and touching the slab, and with no atom of the slab over about 1.8 Å from its site. It has to repeat with the cell, so an order that doesn't fit is missed. Copies may not come within bonding distance, of about 1.25 single bonds, except by metal, Si or B atoms, or as bare P. Nothing here tests a layer against breaking up, or against a compound of the film.", "known_errors": ["Against 9 binding energies of H, O and small molecules on Ru, Rh and Ir, derived from measurements, the mean absolute error was 0.33 eV (29% of the mean size) in rev-vdW-DF2, 0.49 (43%) in r²SCAN+rVV10, 0.33 (29%) in optB88-vdW and 0.29 (25%) in RPBE. In rev-vdW-DF2, all of them were too strong. RPBE's error is mostly that of NH₃ and two alkanes, which it binds too weakly or not at all. In rev-vdW-DF2, 7 differences between them of over 0.2 eV (0.61 on average) were 25% off, and 100% had the right sign. So rev-vdW-DF2 missed our pass mark (0.2 eV and 25%, with differences under 50% off and 85% right in sign). Trends between faces are barely tested. No measured case had a halogen, a precursor or a large ligand, or was on Mo or a compound.", "Against the 7 densest layers seen in vacuum on Ru and Rh, the mean absolute error was 0.10 of a layer (17% of the mean size) in rev-vdW-DF2, 0.14 (23%) in r²SCAN+rVV10, 0.10 (17%) in optB88-vdW and 0.08 (14%) in RPBE. Ours end where one more molecule binds by under 30 kT, partly at assumed temperatures, and Cl's and Br's were 56% and 31% too dense in rev-vdW-DF2, though slow sticking may limit the measured ones. Against 2 measured falls of binding with coverage on Ru, the mean absolute error was 0.18 eV (41% of the mean size) in rev-vdW-DF2, 0.15 (34%) in r²SCAN+rVV10, 0.18 (40%) in optB88-vdW and 0.07 (16%) in RPBE. So rev-vdW-DF2 met our pass mark (20% in the layers, and 0.2 eV and 50% in the falls). No measured case was of a large ligand, or on Mo or a compound.", "For 42 random fragments and faces, a search twice as long from another seed differed by 0.010 eV a copy on average over 216 counts (4% of their mean change with coverage), and 0.24 at worst, where no atom of the slab had moved by over 0.8 Å. Where one had, it was 0.037 eV a copy on average over 69 counts (11% of their mean change with coverage), and 0.23 at worst.", "In 54 random cases with no spin in the narrower cells, VASP's r²SCAN+rVV10 gave the changes in a copy's mean energy with coverage within 0.011 eV of this program's on average (2.4% of their mean size), and 0.05 eV at worst."], "search": "At each count the learned potential PET-MAD began 80 to 144 relaxations, of ordered and random arrangements and of changes to the lowest. Another learned potential also ranked the lowest, with short anneals. DFT relaxed up to 4 of each count, and a lower one may exist.", "reaction": "CH4(g) → CH* + 1.5 H2(g)", "how_to_read": "A further copy's energy is the mean for those added since the row before. Structures have z from the clean slab's highest atom. Distances between copies leave out H. Only the last listed copy vibrates, with everything else still, and it needn't be a typical one.", "clean_face_in_rev-vdW-DF2": {"sides_Å": [[12.89, 0.0], [-6.45, 11.17]], "repeats_of_its_smallest_cell": 3, "work_function_eV": 4.54, "highest_atoms_Å": "Ti 4.30 7.44 -1.13; Ti 4.30 0.00 -1.13; Ti -2.15 3.72 -1.13; Ti 2.15 3.72 -1.13; Ti -4.30 7.44 -1.14; Ti 8.60 0.00 -1.13; Ti 0.00 5.57 -0.20; Ti 6.45 9.29 -0.20; Ti 6.45 1.84 -0.20; Ti 4.82 4.66 -0.20; Ti -1.62 8.38 -0.20; Ti 11.27 0.94 -0.21; Ti 1.63 8.38 -0.20; Ti 1.63 0.94 -0.20; Ti 8.08 4.66 -0.20; Si 0.00 2.87 0.00; Si 6.45 6.60 0.00; Si 0.00 10.32 0.00; Si 2.49 6.01 0.00; Si -3.96 9.73 0.00; Si 8.94 2.28 0.00; Si 3.96 9.73 0.00; Si 3.96 2.28 0.00; Si -2.49 6.01 0.00"}, "layers": [{"copies": 1, "per_nm²": 0.7, "each_further_copy_eV": {"rev-vdW-DF2": 0.3, "r²SCAN+rVV10": 0.35, "optB88-vdW": 0.31, "RPBE": 0.77, "range": "0.47 eV, 109% of their mean size (0.05 eV without RPBE)", "signs": "agree"}, "in_rev-vdW-DF2": {"copies_by_their_bonds": {"C to 1 Si and 3 Ti": 1}, "bonds_to_the_slab_Å": {"C–Si": "2.09", "C–Ti": "2.03 to 2.54"}, "mean_bader_charge_e": -1.4, "work_function_eV": 4.47, "moment_of_the_cell_μB": {"clean": 2.07, "with_it": 2.49}, "largest_move_of_a_slab_atom_Å": 0.38, "the_last_copy's_wavenumbers_cm-1": "262 317 478 524 724 2904", "structure_Å": "C 0.70 7.04 0.88; H 0.68 7.06 1.99"}}, {"copies": 3, "per_nm²": 2.1, "each_further_copy_eV": {"rev-vdW-DF2": 0.29, "r²SCAN+rVV10": 0.34, "optB88-vdW": 0.3, "RPBE": 0.75, "range": "0.46 eV, 110% of their mean size (0.05 eV without RPBE)", "signs": "agree"}, "mean_of_all_copies_eV": {"rev-vdW-DF2": 0.3, "r²SCAN+rVV10": 0.34, "optB88-vdW": 0.3, "RPBE": 0.76}, "in_rev-vdW-DF2": {"copies_by_their_bonds": {"C to 1 Si and 3 Ti": 3}, "bonds_to_the_slab_Å": {"C–Si": "2.06", "C–Ti": "2.03 to 2.55"}, "to_the_nearest_other_copy_Å": "6.20", "mean_bader_charge_e": -1.42, "work_function_eV": 4.29, "moment_of_the_cell_μB": {"clean": 2.07, "with_it": 1.23}, "largest_move_of_a_slab_atom_Å": 0.39, "the_last_copy's_wavenumbers_cm-1": "277 332 483 527 738 2894", "structure_Å": "C -6.40 11.99 0.88; H -6.33 11.97 1.99; C 0.69 6.99 0.88; H 0.64 6.94 1.99; C 5.71 3.35 0.88; H 5.69 3.42 1.99"}}, {"copies": 4, "per_nm²": 2.8, "each_further_copy_eV": {"rev-vdW-DF2": 1.07, "r²SCAN+rVV10": 1.09, "optB88-vdW": 1.07, "RPBE": 1.64, "range": "0.57 eV, 47% of their mean size (0.02 eV without RPBE)", "signs": "agree"}, "mean_of_all_copies_eV": {"rev-vdW-DF2": 0.49, "r²SCAN+rVV10": 0.53, "optB88-vdW": 0.5, "RPBE": 0.98}, "in_rev-vdW-DF2": {"copies_by_their_bonds": {"C to 1 Si and 3 Ti": 4}, "bonds_to_the_slab_Å": {"C–Si": "1.81 to 2.05", "C–Ti": "2.01 to 2.51"}, "to_the_nearest_other_copy_Å": "3.56 to 6.47", "mean_bader_charge_e": -1.5, "work_function_eV": 4.21, "moment_of_the_cell_μB": {"clean": 2.07, "with_it": 1.18}, "largest_move_of_a_slab_atom_Å": 0.52, "the_last_copy's_wavenumbers_cm-1": "314 393 492 513 759 2928", "structure_Å": "C 6.45 7.88 0.45; H 6.45 8.22 1.51; C 6.45 4.35 0.92; H 6.45 4.23 2.02; C 0.00 8.22 0.91; H 0.00 8.14 2.02; C 12.89 0.85 0.96; H 12.89 0.81 2.07"}}, {"copies": 6, "per_nm²": 4.2, "each_further_copy_eV": {"rev-vdW-DF2": 1.07, "r²SCAN+rVV10": 1.1, "optB88-vdW": 1.07, "RPBE": 1.59, "range": "0.52 eV, 43% of their mean size (0.03 eV without RPBE)", "signs": "agree"}, "mean_of_all_copies_eV": {"rev-vdW-DF2": 0.68, "r²SCAN+rVV10": 0.72, "optB88-vdW": 0.69, "RPBE": 1.18}, "in_rev-vdW-DF2": {"copies_by_their_bonds": {"C to 1 Si and 3 Ti": 6}, "bonds_to_the_slab_Å": {"C–Si": "1.81 to 1.90", "C–Ti": "2.01 to 2.39"}, "to_the_nearest_other_copy_Å": "3.54", "mean_bader_charge_e": -1.57, "work_function_eV": 4.04, "moment_of_the_cell_μB": {"clean": 2.07, "with_it": 1.08}, "largest_move_of_a_slab_atom_Å": 0.52, "the_last_copy's_wavenumbers_cm-1": "261 351 623 678 794 2831", "structure_Å": "C 10.05 1.64 0.43; H 10.34 1.47 1.50; C 7.02 3.39 0.96; H 6.93 3.45 2.06; C 0.57 7.11 0.96; H 0.49 7.17 2.06; C -2.84 9.09 0.43; H -2.55 8.91 1.50; C -5.87 10.84 0.96; H -5.96 10.89 2.06; C 3.60 5.36 0.43; H 3.90 5.19 1.50"}}, {"copies": 9, "per_nm²": 6.3, "each_further_copy_eV": {"rev-vdW-DF2": 1.28, "r²SCAN+rVV10": 1.43, "optB88-vdW": 1.28, "RPBE": 1.74, "range": "0.46 eV, 32% of their mean size (0.15 eV without RPBE)", "signs": "agree"}, "mean_of_all_copies_eV": {"rev-vdW-DF2": 0.88, "r²SCAN+rVV10": 0.95, "optB88-vdW": 0.88, "RPBE": 1.37}, "in_rev-vdW-DF2": {"copies_by_their_bonds": {"C to 1 Si and 3 Ti": 9}, "bonds_to_the_slab_Å": {"C–Si": "1.81 to 1.90", "C–Ti": "2.05 to 2.46"}, "to_the_nearest_other_copy_Å": "3.17 to 3.54", "mean_bader_charge_e": -1.57, "work_function_eV": 3.68, "moment_of_the_cell_μB": {"clean": 2.07, "with_it": 1.1}, "largest_move_of_a_slab_atom_Å": 0.56, "the_last_copy's_wavenumbers_cm-1": "278 363 649 653 736 2843", "structure_Å": "C 10.10 1.67 0.43; H 10.35 1.54 1.51; C 7.06 3.42 0.91; H 6.96 3.44 2.02; C 7.56 7.25 0.69; H 7.63 7.33 1.79; C 1.11 3.52 0.69; H 1.18 3.61 1.79; C 0.61 7.14 0.91; H 0.51 7.17 2.01; C -2.79 9.11 0.44; H -2.55 8.98 1.52; C 1.11 10.97 0.69; H 1.18 11.06 1.79; C -5.84 10.86 0.91; H -5.93 10.89 2.02; C 3.65 5.39 0.44; H 3.90 5.26 1.52"}}, {"copies": 12, "per_nm²": 8.3, "each_further_copy_eV": {"rev-vdW-DF2": 1.64, "r²SCAN+rVV10": 1.82, "optB88-vdW": 1.65, "RPBE": 2.1, "range": "0.46 eV, 26% of their mean size (0.18 eV without RPBE)", "signs": "agree"}, "mean_of_all_copies_eV": {"rev-vdW-DF2": 1.07, "r²SCAN+rVV10": 1.17, "optB88-vdW": 1.08, "RPBE": 1.55}, "in_rev-vdW-DF2": {"copies_by_their_bonds": {"C to 1 Si and 3 Ti": 12}, "bonds_to_the_slab_Å": {"C–Si": "1.82 to 1.89", "C–Ti": "2.07 to 2.40"}, "to_the_nearest_other_copy_Å": "3.11 to 3.55", "mean_bader_charge_e": -1.57, "work_function_eV": 3.35, "moment_of_the_cell_μB": {"clean": 2.07, "with_it": 1.04}, "largest_move_of_a_slab_atom_Å": 0.65, "the_last_copy's_wavenumbers_cm-1": "284 372 476 612 652 2924", "structure_Å": "C 6.99 3.41 0.89; H 6.92 3.45 2.00; C 3.59 5.37 0.41; H 3.81 5.24 1.50; C 1.14 3.48 0.74; H 1.06 3.64 1.83; C 1.14 10.92 0.74; H 1.06 11.09 1.83; C -2.86 9.09 0.41; H -2.64 8.97 1.50; C -5.90 10.85 0.89; H -5.97 10.89 2.00; C 7.59 7.20 0.74; H 7.51 7.37 1.83; C 10.04 1.65 0.41; H 10.25 1.53 1.50; C 0.55 7.13 0.89; H 0.47 7.17 2.00; C -2.44 4.71 0.74; H -2.63 4.70 1.83; C 4.01 8.44 0.74; H 3.82 8.43 1.83; C 4.01 0.99 0.74; H 3.82 0.98 1.83"}}, {"copies": 13, "per_nm²": 9.0, "mean_of_all_copies_eV": {"rev-vdW-DF2": 1.14, "r²SCAN+rVV10": 1.22, "optB88-vdW": 1.14, "RPBE": 1.62}, "in_rev-vdW-DF2": {"copies_by_their_bonds": {"C to 1 Si and 3 Ti": 7, "C to 2 Si and 2 Ti": 4, "C to 1 Si and 2 Ti": 2}, "bonds_to_the_slab_Å": {"C–Si": "1.78 to 2.24", "C–Ti": "1.99 to 2.38"}, "to_the_nearest_other_copy_Å": "2.43 to 3.44", "mean_bader_charge_e": -1.56, "work_function_eV": 3.77, "moment_of_the_cell_μB": {"clean": 2.07, "with_it": 1.33}, "largest_move_of_a_slab_atom_Å": 0.81, "the_last_copy_is_bonded": "C to 2 Si and 2 Ti", "the_last_copy's_wavenumbers_cm-1": "373 529 575 641 856 2992", "structure_Å": "C 9.90 1.62 0.33; H 10.17 1.49 1.41; C -1.01 10.56 0.73; H -1.20 10.47 1.81; C 6.96 3.31 0.88; H 7.01 3.40 1.99; C 3.75 1.14 0.77; H 3.75 0.99 1.85; C 0.19 7.22 0.91; H -0.07 7.10 1.98; C 5.05 7.99 0.59; H 4.77 7.74 1.62; C -2.51 4.81 0.59; H -2.42 4.57 1.67; C 0.10 1.63 1.18; H -0.13 1.74 2.25; C 3.68 5.09 0.40; H 4.05 4.77 1.41; C -5.32 10.29 1.11; H -5.50 10.28 2.19; C 1.04 4.40 0.88; H 1.43 3.88 1.76; C -3.22 7.99 0.72; H -3.67 7.76 1.70; C 2.24 9.93 0.61; H 2.30 10.30 1.65"}}, {"copies": 14, "per_nm²": 9.7, "mean_of_all_copies_eV": {"rev-vdW-DF2": 1.21, "r²SCAN+rVV10": 1.29, "optB88-vdW": 1.21, "RPBE": 1.69}, "in_rev-vdW-DF2": {"copies_by_their_bonds": {"C to 1 Si and 3 Ti": 6, "C to 2 Si and 2 Ti": 4, "C to 1 Si and 2 Ti": 4}, "bonds_to_the_slab_Å": {"C–Si": "1.78 to 2.08", "C–Ti": "1.94 to 2.58"}, "to_the_nearest_other_copy_Å": "2.55 to 3.04", "mean_bader_charge_e": -1.56, "work_function_eV": 3.79, "moment_of_the_cell_μB": {"clean": 2.07, "with_it": 1.0}, "largest_move_of_a_slab_atom_Å": 0.83, "the_last_copy_is_bonded": "C to 1 Si and 2 Ti", "the_last_copy's_wavenumbers_cm-1": "315 468 570 627 705 3034", "structure_Å": "C 9.91 1.65 0.29; H 10.20 1.54 1.36; C -1.41 9.96 0.73; H -1.33 10.31 1.76; C 7.02 3.15 0.89; H 7.00 3.12 2.00; C 3.90 1.11 0.69; H 3.88 0.96 1.78; C 0.49 7.12 0.85; H 0.35 7.16 1.96; C 5.26 8.11 0.55; H 4.95 7.87 1.58; C -2.52 4.70 0.64; H -2.53 4.61 1.74; C 0.11 1.35 1.11; H -0.06 1.46 2.19; C 3.64 5.37 0.44; H 3.85 5.03 1.48; C -4.76 10.21 1.35; H -5.11 10.22 2.39; C 6.73 5.66 1.28; H 6.22 5.80 2.24; C 1.17 4.20 0.74; H 1.67 3.90 1.67; C -3.13 7.67 0.65; H -3.45 7.35 1.66; C 2.80 10.05 0.80; H 2.92 10.56 1.76"}}, {"copies": 15, "per_nm²": 10.4, "mean_of_all_copies_eV": {"rev-vdW-DF2": 1.3, "r²SCAN+rVV10": 1.39, "optB88-vdW": 1.3, "RPBE": 1.78}, "in_rev-vdW-DF2": {"copies_by_their_bonds": {"C to 1 Si and 3 Ti": 7, "C to 2 Si and 2 Ti": 4, "C to 1 Si and 2 Ti": 4}, "bonds_to_the_slab_Å": {"C–Si": "1.78 to 2.12", "C–Ti": "1.95 to 2.46"}, "to_the_nearest_other_copy_Å": "2.62 to 3.04", "mean_bader_charge_e": -1.54, "work_function_eV": 3.89, "moment_of_the_cell_μB": {"clean": 2.07, "with_it": 0.95}, "largest_move_of_a_slab_atom_Å": 0.67, "the_last_copy_is_bonded": "C to 2 Si and 2 Ti", "the_last_copy's_wavenumbers_cm-1": "315 531 619 668 872 2963", "structure_Å": "C -1.82 9.77 0.72; H -1.75 10.18 1.74; C -4.90 10.21 1.29; H -5.20 10.28 2.34; C 6.63 5.86 1.30; H 6.02 6.03 2.20; C 0.33 7.23 0.81; H 0.26 7.36 1.92; C 7.05 3.25 0.85; H 7.04 3.24 1.96; C 4.01 1.15 0.72; H 4.08 1.01 1.81; C 5.15 10.15 1.16; H 4.94 10.20 2.24; C 1.21 4.37 0.80; H 1.72 3.99 1.69; C 3.22 7.93 0.77; H 3.81 7.74 1.67; C 0.23 1.62 1.20; H 0.09 1.80 2.28; C 3.66 5.33 0.37; H 4.00 5.11 1.42; C 9.92 1.66 0.31; H 10.14 1.53 1.40; C 1.10 10.95 0.62; H 1.30 11.09 1.70; C 10.51 4.62 0.66; H 10.54 4.62 1.76; C -3.38 7.45 0.55; H -3.55 7.22 1.61"}}], "denser_layers": "With 16 copies PET-MAD's relaxations left no such layer: two copies came within bonding distance (32 starts). DFT didn't try that count. So the last row is where the search ended, and a real layer may saturate before or after it.", "lower_structures": ["In rev-vdW-DF2, with 15 in the cell, a start in which two copies came within bonding distance ended 1.46 eV a cell lower, so that layer is at best metastable."], "whether_the_methods_agree_on_further_copies": {"margin_eV": 0.05, "on_each_member's_sign": {"agree": 6, "disagree": 0}, "on_each_pair's_order": {"agree": 13, "disagree": 0, "too_close_to_tell": 2}}, "doubts": ["Some of these results are doubtful; see the notes after them."], "notes_on_the_results": {"doubts": ["The layer of 1 has no spin in r²SCAN+rVV10, which would make the slab a stronger magnet. Its energy includes rev-vdW-DF2's change with spin less the clean slab's, of -0.01 eV.", "The layer of 1 had the program's warning on its electronic state: unconfirmed state.", "The layer of 3 has no spin in r²SCAN+rVV10, which would make the slab a stronger magnet. Its energy includes rev-vdW-DF2's change with spin less the clean slab's, of 0.00 eV.", "The layer of 4 has no spin in r²SCAN+rVV10, which would make the slab a stronger magnet. Its energy includes rev-vdW-DF2's change with spin less the clean slab's, of 0.00 eV.", "The layer of 4 had the program's warning on its electronic state: unconfirmed state.", "The layer of 6 has no spin in r²SCAN+rVV10, which would make the slab a stronger magnet. Its energy includes rev-vdW-DF2's change with spin less the clean slab's, of 0.00 eV.", "The layer of 6 had the program's warning on its electronic state: unconfirmed state.", "The layer of 9 has no spin in r²SCAN+rVV10, which would make the slab a stronger magnet. Its energy includes rev-vdW-DF2's change with spin less the clean slab's, of 0.00 eV.", "The layer of 9 had the program's warning on its electronic state: unconfirmed state.", "The layer of 12 has no spin in r²SCAN+rVV10, which would make the slab a stronger magnet. Its energy includes rev-vdW-DF2's change with spin less the clean slab's, of 0.00 eV.", "The layer of 12 had the program's warning on its electronic state: unconfirmed state.", "The layer of 13 has no spin in r²SCAN+rVV10, which would make the slab a stronger magnet. Its energy includes rev-vdW-DF2's change with spin less the clean slab's, of 0.00 eV.", "The layer of 14 has no spin in r²SCAN+rVV10, which would make the slab a stronger magnet. Its energy includes rev-vdW-DF2's change with spin less the clean slab's, of 0.00 eV.", "The layer of 14 had the program's warning on its electronic state: unconfirmed state.", "The layer of 15 has no spin in r²SCAN+rVV10, which would make the slab a stronger magnet. Its energy includes rev-vdW-DF2's change with spin less the clean slab's, of 0.01 eV.", "The layer of 15 had the program's warning on its electronic state: unconfirmed state.", "With 13, 14 in the cell, atoms of the slab move by up to 0.8 Å, which the listed structures don't show. So those energies include a lifting of atoms or a rebuilding of the face, which wasn't searched for itself. They can lie several eV a cell above the lowest, so no further copy's energy is listed between such a row and the next."]}, "run_times": ["a search for a fragment's layers with the learned potential PET-MAD (126 atoms): 3,084 s on 16 vCPUs (Intel Xeon).", "anneals by molecular dynamics, and relaxations with a learned potential, and not DFT, 9 runs (92 to 120 atoms): 116 to 137 s each on one shared H100.", "relaxations with a learned potential, and not DFT, 9 runs (92 to 120 atoms): 1 to 3 s each on one shared H100.", "rev-vdW-DF2 relaxation of a slab in our DFT code, 36 runs (90 to 120 atoms): 262 to 2,247 s each on 16 vCPUs (AMD EPYC, Intel Xeon).", "rev-vdW-DF2 single point on a slab in our DFT code, with a search for lower electronic states, 15 runs (90 to 120 atoms): 66 to 3,425 s each on 16 vCPUs (AMD EPYC, Intel Xeon).", "r²SCAN+rVV10 single point on a slab in our DFT code, with a search for lower electronic states, 10 runs (90 to 120 atoms): 187 to 476 s each on 16 vCPUs (AMD EPYC, Intel Xeon).", "optB88-vdW single point on a slab in our DFT code, with a search for lower electronic states, 4 runs (90 to 98 atoms): 752 to 1,603 s each on 16 vCPUs (AMD EPYC, Intel Xeon).", "RPBE single point on a slab in our DFT code, with a search for lower electronic states, 4 runs (90 to 98 atoms): 799 to 1,953 s each on 16 vCPUs (AMD EPYC, Intel Xeon).", "rev-vdW-DF2 force constants of an adsorbate by finite differences in our DFT code, 9 runs (92 to 120 atoms): 422 to 2,166 s each on 16 vCPUs (AMD EPYC, Intel Xeon).", "rev-vdW-DF2 single point on a slab in our DFT code, with a search for lower electronic states, 6 runs (102 to 120 atoms): 551 to 3,750 s each on 32 vCPUs (AMD EPYC, Intel Xeon).", "optB88-vdW single point on a slab in our DFT code, with a search for lower electronic states, 6 runs (102 to 120 atoms): 383 to 968 s each on 32 vCPUs (AMD EPYC).", "RPBE single point on a slab in our DFT code, with a search for lower electronic states, 6 runs (102 to 120 atoms): 596 to 1,243 s each on 32 vCPUs (AMD EPYC, Intel Xeon)."]}